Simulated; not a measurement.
{"formula": "EuHf(AsO4)2", "space_group": "C2", "property": "orbital make-up of the electronic states", "method": {"name": "r²SCAN, with Löwdin's projections of the states", "program": "our DFT code", "known_error": "In our tests on 61 crystals, our DFT code and VASP agreed within 0.05 eV on a centre and 1 point on a share nine times in ten, but another choice of orbitals often changes a share by 10 to 60% of itself, and typically moves a centre by 0.1 eV, or by 0.3 for an early metal's d and 0.7 for a metal's p."}, "notes": ["Our DFT code projects the states on free atoms' orbitals, made orthogonal by Löwdin's method, and our own script averages over energy, so counts and shares are approximate.", "A shell's centre is the mean energy of the middle 80% of its filled states, over all its element's atoms, and its marks are the means around their 10% and 90% points. Its count includes its share of the bonds, so a formally empty shell has one too.", "What a shell has below the lowest energy that is counted, as in the 2s bands of N, O and F, is left out, so its count can be short.", "Energies are from the valence-band top, and states are counted down to −12 eV, or −17 for As 4s. A shell may have gaps between its marks, so its centre is a mean and needn't be a level. Weight in a distant band can pull a mark far out, and the centre too.", "The shares of the highest filled and the lowest empty state are means over any states that are degenerate with them. Those within 0.3 eV can differ, since a flatter band nearby can outweigh that state.", "The rest of the states lies in shells that aren't named, such as most elements' outer s, or in no orbital, as between the atoms. At the lowest empty state it is so large that the named shells are a poor description. Most metals' empty p shells aren't projected on, so their neighbours' counts and shares take in part of that weight.", "The d shell of Eu is wide enough to take in part of the neighbours' states, so its weight in the filled states can be too high.", "These states are calculated without spin–orbit coupling, which would split Eu 4f and Hf 5d, and could mix or swap the make-up of the band edges.", "The remaining notes are on the crystal's structure and ground state.", "r²SCAN can make the volume of a compound of divalent Eu 5% too small.", "Going by its formulas, the lowest mixture of competing phases holds more trivalent Eu than the crystal does. r²SCAN binds that ion too weakly, and so puts the crystal too low against that mixture, by up to about 50 meV per atom.", "r²SCAN puts europium's filled 4f states too high, so the real gap may be much wider than r²SCAN's.", "With spin–orbit coupling a gap in r²SCAN is usually too narrow, so it needn't be nearer the real one than the gap without.", "r²SCAN can choose the wrong magnetic order, or give one to a crystal that really has none."], "caution": "The crystal's structure or ground state is in some doubt; see the notes after the results.", "values": {"filled_shells": {"Eu 5d": {"electrons_per_atom": 0.7, "centre_eV": -6.7, "lower_mark_eV": -9.2, "upper_mark_eV": -5.2}, "Eu 4f": {"electrons_per_atom": 7.0, "centre_eV": -0.07, "lower_mark_eV": -0.1, "upper_mark_eV": 0.0}, "Hf 5d": {"electrons_per_atom": 1.5, "centre_eV": -7.71, "lower_mark_eV": -9.8, "upper_mark_eV": -5.7}, "As 4s": {"electrons_per_atom": 0.5, "centre_eV": -12.64, "lower_mark_eV": -13.0, "upper_mark_eV": -11.0}, "As 4p": {"electrons_per_atom": 1.1, "centre_eV": -8.99, "lower_mark_eV": -9.9, "upper_mark_eV": -7.0}, "O 2p": {"electrons_per_atom": 4.7, "centre_eV": -6.51, "lower_mark_eV": -9.2, "upper_mark_eV": -5.0}}, "shares_within_0.3_eV_of_the_valence_band_top_percent": {"Eu 4f": 98, "O 2p": 1}, "shares_within_0.3_eV_of_the_conduction_band_bottom_percent": {"Hf 5d": 36, "As 4s": 21, "O 2p": 14, "Eu 4f": 7, "Eu 5d": 1, "As 4p": 1, "the rest": 20}, "shares_of_the_highest_filled_state_percent": {"Eu 4f": 98, "O 2p": 1}, "shares_of_the_lowest_empty_state_percent": {"As 4s": 18, "O 2p": 15, "Eu 4f": 6, "Hf 5d": 5, "As 4p": 1, "the rest": 56}}, "structure": {"cell": {"a": 8.379, "b": 5.583, "c": 7.533, "beta": 91.95}, "sites": [["Eu", "2a", 0, 0, 0], ["Hf", "2b", 0, 0.9544, 0.5], ["As", "4c", 0.1328, 0.4518, 0.2723], ["O", "4c", 0.0066, 0.2151, 0.302], ["O", "4c", 0.0304, 0.7146, 0.2866], ["O", "4c", 0.2065, 0.4121, 0.0732], ["O", "4c", 0.2387, 0.9448, 0.5518]], "relaxed_in": "r²SCAN", "starting_structure": "a calculated one from the Alexandria database"}, "ground_state": {"method": "r²SCAN", "program": "our DFT code", "energy_above_hull_meV_per_atom": 69, "magnetic_order": "antiferromagnetic", "kind_of_order_is_decided_in_this_method": false}, "notes_on_the_results": {"notes": ["The remaining notes are on the crystal's structure and ground state.", "The magnetic order is undecided, since the lowest states are too close to rank with confidence."]}, "run_times": {"this_property": ["Our DFT code, r²SCAN single point with density of states (24 atoms, 147 k-points, 576-point k-mesh for the density of states, spin-polarised): 5.6 min on 16 vCPUs (Intel Xeon)."]}}